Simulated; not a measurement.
{"film": "HfN", "face": "HfN(100)", "precursor": "HfF4", "co_reactants": ["(CH3)3CNH2"], "about": "A calculated cycle of thermal atomic layer deposition (ALD), in growth on one face of the film itself, so it says nothing of nucleation on another material. Its values are calculated, and use a measurement only where they say so. The precursor and the process may never have been tried, and volatility wasn't calculated. * marks an adsorbed species, (g) a gas and (s) a solid. Formulas show which atoms are joined, and no multiple bonds.", "caveat": "In rev-vdW-DF2's tests of this slab with Cl, CO and an adatom, a finer k-mesh than the energies' moved an energy of adsorption by up to 0.02 eV (1.1%), a wider cell (where the site was the same) by 0.01 eV (0.6%), and more held layers by 0.07 eV (3.0%), where the percentages are of those energies' mean size. Its low work function can bring the program's warning of density in the vacuum, but 7.5 Å more vacuum moved the energies of NH₃, NH₂ and Br by at most 0.001 eV (0.1% of their binding). Vibrations are taken on a rigid slab, so by the reduced mass the stretch of a bond to one of its N, other than H's, can be a quarter or more too low.", "series": ["Thermal ALD on HfN(100) with (CH3)3CNH2, in which the metal's precursor changes", "Thermal ALD on HfN(100) from HfF4, in which the co-reactant changes", "Thermal ALD from HfF4 and (CH3)3CNH2, in which the film or its face changes"], "conditions": "HfF4 at 10 Pa for 2 s, then (CH3)3CNH2 at 100 Pa for 10 s, each followed by 5 s in vacuum. Single HfF4 units are in equilibrium with larger molecules, which are taken to land as such units with no barrier.", "method": {"slab": "The slab was cut from the crystal at rev-vdW-DF2's lattice (a = 4.529 Å), and is 6.9 Å thick, with its lowest 50% of atoms held and Hf and N outermost. In rev-vdW-DF2 it had the lowest surface energy of 6 endings with the film's own formula, of 6 low-index faces that aren't polar, each in its smallest cell.", "dft": "Plane-wave PAW DFT in our DFT code. Each adsorbed fragment and each step was calculated alone on a slab about 11 to 14 Å wide. Learned potentials proposed poses and paths, and rev-vdW-DF2 gave the structures and the adsorbates' harmonic vibrations. r²SCAN+rVV10, optB88-vdW and RPBE are single points on those. optB88-vdW is close kin to rev-vdW-DF2, so their agreement shows little. RPBE has no dispersion, and can leave a molecule unbound on those structures, which acts as a false barrier to its landing, so its kinetics means little for bulky precursors.", "network": "The steps were listed by rule: the loss of each ligand, the scissions of small fragments, chosen transfers of H and of ligands, and the ways to volatile products. A step outside that list may be faster. A metal complex or silane that any of our cycles doses is taken only in the pose in which it lands, even where a step makes it on the face. Some have a form that is lower by 0.2 to about 2 eV, so such a step can be far too slow. A larger ligand breaks down only by the one or two routes that a rough search with the learned potential PET-MAD found easiest, and takes H in one order. That choice matters: for one Ru precursor, adding other cycles' carbon fragments cut the growth 7 to 600 times, and the precursor's own deposition thousands of times. On a nitride the metal can also take one NH3, or a fragment of it, which may have fewer H as ligands leave. It keeps that while its other ligands leave in one assumed order. The metal and its N then join a nitride as at a kink, bare or with one adsorbed O, or in the further run with one halogen, and nitrides can grow in every run. No N bridges two adsorbed metal atoms, and the slab's own N can be bonded to, but leaves only by way of the solid. An amine or a hydrazine gives the metal N only by breaking on the face. For crowding, species with only N, H and the metal count as a co-reactant's, whichever reactant brought their N.", "rates": "Harmonic transition-state theory, on the adsorbates' own modes less a saddle's lowest, with those under 50 cm⁻¹ raised to that, and ideal gases with their full entropy. There's no tunnelling, and equivalent paths count once. Diffusion and a molecule's landing in its adsorbed state are assumed to have no barrier. An atom joins or leaves a solid, with no barrier, as a bare adatom. On a flat face a lone one usually lies well above the solid, so the last ligand may leave more easily at a real step or island. A metal atom can also do so with one of the face's O, as at a kink, and in a further run with one halogen. Either can give etching, which may or may not be real. Where DFT's layers of a compound film's own elements, or of Al or Zn, gather into islands, atoms also pass straight between those and the solids, which can speed etching as well as growth, though a step's values are a lone adatom's. Other atoms first have to leave theirs.", "simulation": "Our own mean-field rate equations, with 15 sites a nm² and nothing fitted to measurements, ran from the clean face for up to 100 cycles. Residues can go on building up for thousands, so even a growth that isn't marked as still changing may later fall, or stop. By-products never return, one with a metal, Si or B but no C or H leaves no faster than its vapour pressure in that functional allows (where it isn't also a reactant, and the calculated solids and 100 Pa of O2 can make it up; RPBE's is often many powers of ten above the others', and can give false etching), and the face keeps its structure. In a cycle, residues stay on top and block the face, and a solid that their chemical potentials favour is only noted. The precursor was also run by itself, on the steps that all its cycles on this face share, and once more with its metal's carbides, nitrides, oxides and phosphides free to grow and one atomic layer of the film within reach. Any carbon of its own can also become graphite, with no barrier, in a third such run, and in no other. In those three its own O, and its N except on a nitride, are crowded as its other fragments are. No other solid has a surface of its own, so the model can miss the growth of an oxide that ends a real window. The cycles ended sooner only where they repeated exactly, or were very slow to integrate. Any others are marked as still changing if their deposit varied by over 5% plus 0.005 atoms a nm² in the last 30, unless they swing. A swing's mean can depend on the time steps. The metal and each calculated compound of the film's two elements can grow, with no barrier to nucleation or to mixing, though a bare metal atom reaches a compound only through its pure solid, and one atomic layer of the earlier film can react in each cycle, or in the whole of a reactant's run by itself. Many windows rest on that depth. Bare foreign adatoms that are under 1e-20 a site name no solid, unless the face also holds islands of them, or bare carbon chains.", "crowding": "A fragment's binding weakens as in DFT's layers of it, or of one with the same two or more atoms other than H, and steeply beyond the densest, which a small cell can make too sharp for a large ligand. Any other, and NH3, is raised by the layer's spreading pressure times its van der Waals footprint, and if it's volatile by at most its binding. Any attraction in DFT's layers is left out, unless single atoms gather into islands. A gas with a calculated vapour pressure counts as volatile above 1e-4 Pa, a sharp switch that can itself start or stop the growth. Only this cycle's own layers lend their curves, so another cycle on this face may crowd the same fragment differently. A molecule that may lie on top of the layer takes almost no room, so one that evaporates slowly can pile up past a layer. A metal complex's saddle is raised as its reactants are, and any other by the mean of its two sides. There are no hydrogen bonds between unlike species, so NH3 and H2O are hindered too much. In 5678 of our rev-vdW-DF2 calculations of a fragment or a saddle in a layer of another, made after this rule was chosen, the mean rise was 0.52 eV, and 0.80 eV by this rule, whose mean error was 0.50 eV (77% of the rises' mean size). 40% of those layers were of O, CO, Cl or F, and 75% on pure metals. A full layer can jam, since a step's products need their whole size in it, which can give a false lack of growth. Growth can be very sensitive to those sizes: making one residue 7% smaller cut one cycle's a hundredfold, and giving fragments that differ only in H their own sizes, in place of one, moved some onsets by over 200 K, in several functionals alike. The model also assumes that H crowds only H, that bare metal atoms crowd only each other, that a co-reactant's own O, N, halogen, Si, B, Al or Zn species crowd only each other (but for O beside a halide or oxide precursor), and that all the rest crowd each other. In DFT's layers those groups do crowd each other. The assumption stands in for a real layer's defects and for reactions on top of it, so the groups' amounts can add up to more than a real face holds. One further run has a single group. Where a layer was calculated in two cells, and its lone fragment binds more strongly in the wider one than in the narrower, that gain is left out, as is any smaller repulsion."}, "checks_against_measurements": ["This model missed our pass mark against published processes (70% of each outcome right, and temperatures within 50 K, better than guessing their median and 75% in order). So did an earlier version, whose cases guided its changes. It ran at its own doses, on flat faces, and is fitted to no case, but wasn't built blind to any. Growth counted, self-limited or not, at any temperature that the paper tried, unless one foreign solid stayed favoured. The figures are rev-vdW-DF2's. Its new cases are too few for a pass. Of 6 processes that grew the metal, it grew it in 3, but all of those are just old cases with one more dose. In 6 that grew an oxide or a nitride, it grew no metal, but nothing else either. For 7 precursors, its temperatures of decomposition were a mean 219 K from the published ones (42% of the absolute temperature; +162 K with its sign), or 120 K (23%; +40 K) if their carbon can become graphite, against 85 K for guessing their median. Many of the published ones are only upper bounds, and one is disputed. On the old cases, which are no test of the changes, it grew the metal in 19 of the 24 that did (RPBE in 4, and rev-vdW-DF2 in 2 if every adsorbate crowds every other), and wrongly in 3 of the 11 that didn't. It was off by 78 K (16%; +58 K) in 18 lowest reported temperatures of growth, against 47 K for guessing, and by 267 K (50%; +255 K) in 8 of decomposition, or 126 K (24%; +37 K) with graphite, against 86 K. Temperatures outside 50 to 650 °C count as those ends, and without graphite 9 of the 15 precursors didn't decompose below 650 °C. Most of the processes that grew the metal burn the ligands of Ru, Rh or Ir, and none confirms the model's growth from a chloride, or of a silicide or an aluminide.", "The model also missed our pass mark on published processes for Co, Cu, Ni, Pt, W and four nitrides, with no silicide or aluminide among them. They were listed beforehand, but the model was then changed after runs on closely related cycles, and a few weren't calculated. In rev-vdW-DF2 it grew the metal in 13 of 15 that did (7 if every adsorbate crowds every other, and 4 in RPBE), though two of those were only a Cu precursor's own decomposition. The count stayed at 13 until more of nitrogen's steps were added, which made it 14, but that came after these results had been seen, so the gain is no test. It grew the metal in just 2 of 12 more that had been set aside as poorer tests. It grew a conducting nitride in 2 of 10 that did, and only from 450 °C. Of 28 that gave an oxide, another nitride or nothing, it wrongly grew the conductor in 11 (4 with that crowding), and nothing in 14. With O₂ or O₃ as the only co-reactant, all 12 processes of Co, Cu, Ni and W really gave oxides, but it gave the metal in 7. It was off by a mean 122 K (23% of the absolute temperature; +89 K with its sign) in 11 lowest reported temperatures of growth, most of all on the nitrides, against 79 K for guessing their median. In 11 temperatures of decomposition, many only bounds and none on Cu or Ni, it was off by 264 K (51%; +264 K), or 135 K (26%; +84 K) with graphite, against 66 K. Those figures count as 650 °C the 2 that didn't grow below that, and the 7 that didn't decompose (1 with graphite).", "Against the tabulated enthalpies of 26 whole reactions of 12 precursors (halides, carbonyls and RuO₄), for each molecule of precursor, the mean absolute error was 1.57 eV (47% of the mean size) in rev-vdW-DF2, 1.59 (47%) in r²SCAN+rVV10, 1.94 (57%) in optB88-vdW and 1.76 (52%) in RPBE. Every one was too far uphill in every method, so the methods' spread doesn't show this error. VASP repeated three of them in all but RPBE, and was a further 0.05 to 0.36 eV uphill (2% to 13% of the error). In rev-vdW-DF2, 93 differences between them of over 0.3 eV (5.1 on average) were 15% off, and 95% had the right sign. So rev-vdW-DF2 missed our pass mark (0.5 eV and 15%). For 3 that burn two precursors' ligands, the mean absolute error was 5.53 eV (8.9% of the mean size) in rev-vdW-DF2, 4.46 (7.1%) in r²SCAN+rVV10, 5.67 (9.1%) in optB88-vdW and 4.88 (7.8%) in RPBE. So rev-vdW-DF2 missed our pass mark (the same).", "Against 15 barriers of small molecules on Ru, Rh, Ir and NiAl, derived from measurements (three are those of functionals that match molecular beams, one of them RPBE), the mean absolute error was 0.41 eV (46% of the mean size) in rev-vdW-DF2, 0.50 (55%) in r²SCAN+rVV10, 0.35 (39%) in optB88-vdW and 0.16 (18%) in RPBE. On average rev-vdW-DF2 put the 7 from the gas 0.56 eV (77%) too low, the 5 splittings on the surface 0.29 eV (31%) too low and the 3 recombinations 0.28 eV (22%) too high. In rev-vdW-DF2, 29 differences between them of over 0.2 eV (0.87 on average) were 58% off, and 86% had the right sign. So rev-vdW-DF2 missed our pass mark (0.2 eV and 25%, with differences under 50% off and 85% right in sign). RPBE met it. Trends between faces are barely tested. No measured case had a halogen, a precursor or a large ligand, or was on Mo or a silicide.", "Against 9 binding energies of H, O and small molecules on Ru, Rh and Ir, derived from measurements, the mean absolute error was 0.33 eV (29% of the mean size) in rev-vdW-DF2, 0.49 (43%) in r²SCAN+rVV10, 0.33 (29%) in optB88-vdW and 0.29 (25%) in RPBE. In rev-vdW-DF2, all of them were too strong. RPBE's error is mostly that of NH₃ and two alkanes, which it binds too weakly or not at all. In rev-vdW-DF2, 7 differences between them of over 0.2 eV (0.61 on average) were 25% off, and 100% had the right sign. So rev-vdW-DF2 missed our pass mark (0.2 eV and 25%, with differences under 50% off and 85% right in sign). Trends between faces are barely tested. No measured case had a halogen, a precursor or a large ligand, or was on Mo or a compound."], "this_network": {"fragments": 111, "steps": {"with a saddle": 187, "with no saddle on their lowest proposed path": 9, "with an estimated top": 15, "dropped, since a fragment of theirs falls apart by itself": 4}, "layers": 13}, "how_steps_are_given": "Each functional's list is the reaction energy and the barrier (electronic, in eV), and log10 of the rate constant per second at 200, 300 and 400 °C. All are for the bare face, and count from reactants that lie apart, so crowding changes them. A rate is the constant times each reactant's coverage, and a landing's is for one site at its dose's pressure. The bonds and the prefactor are rev-vdW-DF2's, and the prefactor goes with the electronic barrier at 300 °C. The lists of fastest steps rank only scissions, chosen transfers and desorption, and not additions or most other reverse steps, which may be faster.", "cycle": {"simulation": "rev-vdW-DF2's at 400 °C", "outcome": "no growth of HfN, with solid C favoured", "route": "A closed route for one unit of film, which doesn't run at any useful rate. It's pieced together from the commonest steps in any of that simulation's cycles, with a preference for taking up a co-reactant and for ordinary by-products.", "net": {"reaction": "HfF4(g) + 3/2 (CH3)3CNH2(g) → HfN(s) + CH3C(CH2)CH3(g) + 1/2 CH3C(CH3)NH(g) + 1/4 C2H4(g) + 4 HF(g)", "electronic energy, and free energy at 200, 300 and 400 °C with each gas at 1 bar, in eV": {"rev-vdW-DF2": [5.08, 2.68, 2.24, 1.79], "r²SCAN+rVV10": [5.39, 2.99, 2.54, 2.1], "optB88-vdW": [5.24, 2.83, 2.39, 1.95], "RPBE": [5.37, 2.97, 2.52, 2.08]}, "agreement": "The functionals agree on the sign at 300 °C, where they differ by up to 0.30 eV, or 12% of its mean size."}, "doses": [{"dose": "HfF4", "sum": "HfF4(g) → HfF4*", "steps": [{"step": "HfF4(g) → HfF4*", "rev-vdW-DF2": [-3.23, 0.0, 3.7, 3.7, 3.6], "r²SCAN+rVV10": [-3.99, 0.0, 3.3, 3.6, 3.6], "optB88-vdW": [-3.47, 0.0, 3.7, 3.7, 3.6], "RPBE": [-2.07, 0.0, 3.7, 3.7, 3.6]}]}, {"dose": "(CH3)3CNH2", "sum": "HfF4* + 3/2 (CH3)3CNH2(g) → HfN(s) + CH3C(CH2)CH3(g) + 1/2 CH3C(CH3)NH(g) + 1/4 C2H4(g) + 4 HF(g)", "steps": [{"step": "(CH3)3CNH2(g) → (CH3)3CNH2*", "times": "3/2", "rev-vdW-DF2": [-1.27, 0.0, 5.0, 4.9, 4.9], "r²SCAN+rVV10": [-1.45, 0.0, 5.0, 4.9, 4.9], "optB88-vdW": [-1.4, 0.0, 5.0, 4.9, 4.9], "RPBE": [-0.29, 0.0, 3.3, 3.0, 2.8]}, {"step": "(CH3)3CNH2* → (CH3)3CNH* + H*", "times": "1/2", "rev-vdW-DF2": [-0.41, 0.98, 3.6, 5.2, 6.3], "r²SCAN+rVV10": [-0.73, 0.95, 4.0, 5.4, 6.5], "optB88-vdW": [-0.58, 1.03, 3.1, 4.8, 5.9], "RPBE": [-0.6, 1.08, 2.6, 4.3, 5.5], "bonds_at_the_saddle": "N–H 1.47 Å", "log10_prefactor": 13.8}, {"step": "(CH3)3CNH2* → CH3C(CH3)CH3* + NH2*", "rev-vdW-DF2": [-0.75, 1.32, 1.0, 3.2, 4.7], "r²SCAN+rVV10": [-1.1, 1.2, 2.2, 4.2, 5.6], "optB88-vdW": [-0.92, 1.23, 1.9, 3.9, 5.4], "RPBE": [-0.69, 1.32, 0.9, 3.1, 4.7], "bonds_at_the_saddle": "C–N 2.26 Å", "log10_prefactor": 14.8}, {"step": "(CH3)3CNH* → CH3C(CH3)NH* + CH3*", "times": "1/2", "rev-vdW-DF2": [0.05, 1.37, -0.9, 1.6, 3.3], "r²SCAN+rVV10": [-0.26, 1.42, -1.5, 1.1, 2.9], "optB88-vdW": [-0.11, 1.35, -0.7, 1.7, 3.4], "RPBE": [0.03, 1.45, -1.8, 0.8, 2.6], "bonds_at_the_saddle": "C–C 2.26 Å", "log10_prefactor": 13.6}, {"step": "CH3C(CH3)CH3* → CH3C(CH2)CH3* + H*", "rev-vdW-DF2": [0.32, 1.36, 0.0, 2.3, 4.0], "r²SCAN+rVV10": [0.04, 1.48, -1.3, 1.3, 3.1], "optB88-vdW": [0.18, 1.35, 0.1, 2.4, 4.1], "RPBE": [0.25, 1.46, -1.1, 1.4, 3.2], "bonds_at_the_saddle": "C–H 1.79 Å", "log10_prefactor": 14.3}, {"step": "CH3C(CH2)CH3* → CH3C(CH2)CH3(g)", "rev-vdW-DF2": [0.9, 0.9, 7.3, 9.0, 10.1], "r²SCAN+rVV10": [1.37, 1.37, 2.3, 4.8, 6.6], "optB88-vdW": [1.1, 1.1, 5.1, 7.2, 8.6], "RPBE": [0.03, 0.03, 13.0, 13.1, 13.1], "log10_prefactor": 16.9}, {"step": "CH3C(CH3)NH* → CH3C(CH3)NH(g)", "times": "1/2", "rev-vdW-DF2": [1.78, 1.78, -0.9, 2.4, 4.6], "r²SCAN+rVV10": [2.24, 2.24, -5.8, -1.7, 1.2], "optB88-vdW": [1.99, 1.99, -3.1, 0.5, 3.1], "RPBE": [0.85, 0.85, 9.0, 10.5, 11.6], "log10_prefactor": 18.0}, {"step": "HfF4* + NH2* → Hf(NH2)F4*", "rev-vdW-DF2": [-1.06, 0.27, 9.9, 10.4, 10.8], "r²SCAN+rVV10": [-1.05, 0.39, 8.7, 9.5, 10.0], "optB88-vdW": [-1.01, 0.31, 9.5, 10.1, 10.5], "RPBE": [-1.04, 0.34, 9.2, 9.9, 10.3], "bonds_at_the_saddle": "Hf–N 3.01 Å", "log10_prefactor": 12.8}, {"step": "Hf(NH2)F4* → Hf(NH)F4* + H*", "rev-vdW-DF2": [-0.28, 1.27, 0.5, 2.6, 4.1], "r²SCAN+rVV10": [-0.57, 1.28, 0.3, 2.5, 4.0], "optB88-vdW": [-0.45, 1.33, -0.1, 2.1, 3.6], "RPBE": [-0.41, 1.37, -0.6, 1.7, 3.3], "bonds_at_the_saddle": "N–H 1.44 Å", "log10_prefactor": 13.7}, {"step": "Hf(NH)F4* → Hf(NH)F3* + F*", "rev-vdW-DF2": [0.44, 1.26, -0.5, 1.9, 3.5], "r²SCAN+rVV10": [0.47, 1.39, -1.9, 0.7, 2.5], "optB88-vdW": [0.44, 1.26, -0.5, 1.8, 3.5], "RPBE": [0.51, 1.25, -0.4, 2.0, 3.6], "bonds_at_the_saddle": "Hf–F 3.73 Å", "log10_prefactor": 12.9}, {"step": "Hf(NH)F3* → HfNF3* + H*", "rev-vdW-DF2": [0.25, 1.53, -1.5, 1.1, 3.0], "r²SCAN+rVV10": [-0.03, 1.49, -1.1, 1.5, 3.3], "optB88-vdW": [0.09, 1.49, -1.1, 1.4, 3.3], "RPBE": [0.1, 1.25, 1.4, 3.5, 5.0], "bonds_at_the_saddle": "N–H 1.40 Å", "log10_prefactor": 14.5}, {"step": "HfNF3* → HfNF2* + F*", "rev-vdW-DF2": [0.61, 1.23, -0.1, 2.2, 3.8], "r²SCAN+rVV10": [0.71, 1.36, -1.5, 1.0, 2.8], "optB88-vdW": [0.6, 1.24, -0.2, 2.1, 3.8], "RPBE": [0.46, 1.23, 0.0, 2.2, 3.8], "bonds_at_the_saddle": "Hf–F 3.72 Å", "log10_prefactor": 13.0}, {"step": "HfNF2* → HfNF* + F*", "rev-vdW-DF2": [0.38, 1.21, 0.3, 2.6, 4.1], "r²SCAN+rVV10": [0.27, 1.15, 1.0, 3.1, 4.6], "optB88-vdW": [0.29, 1.12, 1.3, 3.4, 4.8], "RPBE": [0.17, 1.12, 1.2, 3.3, 4.8], "bonds_at_the_saddle": "Hf–F 3.66 Å", "log10_prefactor": 13.2}, {"step": "HfNF* → HfN* + F*", "rev-vdW-DF2": [0.4, 1.11, 0.9, 3.0, 4.4], "r²SCAN+rVV10": [0.47, 1.2, -0.1, 2.1, 3.7], "optB88-vdW": [0.39, 1.1, 1.0, 3.0, 4.5], "RPBE": [0.26, 1.11, 0.9, 2.9, 4.4], "bonds_at_the_saddle": "Hf–F 3.52 Å", "log10_prefactor": 12.7}, {"step": "HfN* → HfN(s), as at a kink, with no saddle by assumption", "reaction_energy_eV": {"rev-vdW-DF2": -3.27, "r²SCAN+rVV10": -3.31, "optB88-vdW": -3.12, "RPBE": -2.89}}, {"step": "CH3* → CH2* + H*", "times": "1/2", "rev-vdW-DF2": [0.74, 1.55, -3.0, -0.3, 1.5], "r²SCAN+rVV10": [0.5, 1.54, -2.9, -0.3, 1.6], "optB88-vdW": [0.63, 1.49, -2.4, 0.1, 1.9], "RPBE": [0.82, 1.69, -4.5, -1.6, 0.5], "bonds_at_the_saddle": "C–H 1.92 Å", "log10_prefactor": 13.3}, {"step": "2 CH2* → C2H4*", "times": "1/4", "rev-vdW-DF2": [-0.79, 0.81, 4.5, 6.1, 7.1], "r²SCAN+rVV10": [-0.55, 1.11, 1.4, 3.5, 4.9], "optB88-vdW": [-0.7, 0.87, 3.9, 5.6, 6.7], "RPBE": [-0.85, 0.92, 3.4, 5.1, 6.3], "bonds_at_the_saddle": "C–C 2.32 Å", "log10_prefactor": 13.2}, {"step": "C2H4* → C2H4(g)", "times": "1/4", "rev-vdW-DF2": [0.98, 0.98, 5.9, 7.7, 8.9], "r²SCAN+rVV10": [1.46, 1.46, 0.8, 3.5, 5.3], "optB88-vdW": [1.14, 1.14, 4.2, 6.3, 7.7], "RPBE": [0.53, 0.53, 10.7, 11.7, 12.3], "log10_prefactor": 16.3}, {"step": "F* + H* → HF(g)", "times": "4", "note": "No minimum was found for HF*, whose pieces stand for it.", "rev-vdW-DF2": [2.79, 2.79, -15.1, -9.9, -6.2], "r²SCAN+rVV10": [3.29, 3.29, -20.5, -14.3, -10.0], "optB88-vdW": [3.04, 3.04, -17.7, -12.0, -8.0], "RPBE": [2.66, 2.66, -13.8, -8.7, -5.2], "log10_prefactor": 14.7}]}]}, "competing_reactions": {"fastest_steps_of_each_reactant_and_ligand": {"HfF4*": [{"step": "HfF4* → HfF3* + F*", "rev-vdW-DF2": [0.37, 1.23, 0.0, 2.3, 3.9], "r²SCAN+rVV10": [0.34, 1.29, -0.6, 1.8, 3.5], "optB88-vdW": [0.33, 1.2, 0.3, 2.5, 4.1], "RPBE": [0.2, 1.19, 0.4, 2.6, 4.2], "bonds_at_the_saddle": "Hf–F 3.81 Å", "log10_prefactor": 13.1}, {"step": "HfF4* + H* → HfF3* + F* + H*", "note": "Its top isn't a converged saddle, but is held where a learned potential's was. No minimum was found for HF*, whose pieces stand for it.", "rev-vdW-DF2": [0.37, 2.67, -15.2, -10.2, -6.6], "r²SCAN+rVV10": [0.34, 3.04, -19.2, -13.4, -9.3], "optB88-vdW": [0.33, 2.84, -17.0, -11.6, -7.8], "RPBE": [0.2, 2.6, -14.5, -9.5, -6.0], "log10_prefactor": 13.4}, {"step": "HfF4* → HfF4(g)", "rev-vdW-DF2": [3.23, 3.23, -16.5, -10.6, -6.6], "r²SCAN+rVV10": [3.99, 3.99, -24.5, -17.3, -12.2], "optB88-vdW": [3.47, 3.47, -19.0, -12.7, -8.4], "RPBE": [2.07, 2.07, -4.0, -0.4, 2.2], "log10_prefactor": 17.8}], "(CH3)3CNH2*": [{"step": "(CH3)3CNH2* → (CH3)3CNH2(g)", "rev-vdW-DF2": [1.27, 1.27, 4.2, 6.4, 7.9], "r²SCAN+rVV10": [1.45, 1.45, 2.3, 4.8, 6.5], "optB88-vdW": [1.4, 1.4, 2.9, 5.3, 6.9], "RPBE": [0.29, 0.29, 13.0, 13.1, 13.1], "log10_prefactor": 17.6}, {"step": "(CH3)3CNH2* → (CH3)3CNH* + H*", "values": "as above"}, {"step": "(CH3)3CNH2* → CH3C(CH3)CH3* + NH2*", "values": "as above"}]}, "the_precursor_alone": {"about": "One dose and purge of the precursor on the clean face at 400 °C, in rev-vdW-DF2's simulation.", "gases_given_off_less_taken_up_per_nm2": {"HfF4(g)": -3.5, "HfF3(g)": 0.0072}, "left_on_each_nm2": {"HfF4*": 3.5}, "one_of_its_routes": "HfF4(g) → HfF4*", "steps": [{"step": "HfF4(g) → HfF4*", "values": "as above"}]}, "by_thermodynamics": {"about": "Each reactant's most favourable overall reaction by itself or with the film, whatever its rate, among the calculated solids and this network's gases, by rev-vdW-DF2's free energy at 300 °C.", "HfF4": {"reaction": "HfF4(g) → HfF4(s)", "electronic energy, and free energy at 200, 300 and 400 °C with each gas at 1 bar, in eV": {"rev-vdW-DF2": [-1.99, -0.91, -0.7, -0.5], "r²SCAN+rVV10": [-2.72, -1.64, -1.43, -1.23], "optB88-vdW": [-2.29, -1.21, -1.0, -0.8], "RPBE": [-0.54, 0.53, 0.74, 0.95]}, "agreement": "The functionals disagree on the sign at 300 °C, where they differ by up to 2.17 eV, or 224% of its mean size."}, "(CH3)3CNH2": {"reaction": "3 HfN(s) + (CH3)3CNH2(g) → Hf3N4(s) + 5/4 C(s) + 11/4 CH4(g)", "electronic energy, and free energy at 200, 300 and 400 °C with each gas at 1 bar, in eV": {"rev-vdW-DF2": [-1.44, -2.64, -2.84, -3.03], "r²SCAN+rVV10": [-1.83, -3.02, -3.22, -3.42], "optB88-vdW": [-1.67, -2.86, -3.06, -3.26], "RPBE": [-1.28, -2.48, -2.68, -2.87]}, "agreement": "The functionals agree on the sign at 300 °C, where they differ by up to 0.54 eV, or 18% of its mean size."}}, "decomposition_in_the_gas": {"method": "Single points in Gaussian bases in our DFT code, on PBE0-D3(BJ) structures, for the single steps that a search with the learned potential OrbMol-v2 found likeliest. Saddles have transition-state theory's rates, and bonds that break without one a ceiling, from rejoining at every collision. The rates are for 10 Pa of the vapour in 100 Pa of N2, and are forward ones alone, so less is lost where the products rejoin. Surfaces, chains and routes of several steps aren't counted, and can be far faster. Against 5 measured rates of silanes' and aluminium alkyls' eliminations at high pressure, the rates were off by a mean factor of 18.1 in ωB97M-V, 19.8 in PBE0-D3(BJ) and 86.0 in r²SCAN-D4. As free-energy barriers, in ωB97M-V, 8 differences between them of over 0.2 eV (0.68 on average) were 29% off, and 100% had the right sign. So ωB97M-V missed our pass mark (tenfold, with differences under 50% off and 85% right in sign). No transition metal's rate was checked, nor the slowing at low pressure. These rates aren't in the simulation.", "HfF4": {"fastest_at_400_°C": "HfF4 → HfF3 + F", "doubts": ["Some of these results are doubtful; see the notes after them."], "log10 of a ceiling on the calculated channels' forward rate per second at 200, 300 and 400 °C": {"ωB97M-V": [-55.9, -43.1, -34.3], "PBE0-D3(BJ)": [-54.0, -41.6, -33.0], "r²SCAN-D4": [-55.5, -42.9, -34.1], "ωB97M(2)": [-55.4, -42.7, -33.9], "CCSD(T)": [-57.0, -43.9, -35.0]}, "notes_on_the_results": {"doubts": ["The splitting of Hf2F8 isn't counted as decomposition. In ωB97M-V, 4.24% of the formula units in 10 Pa are single HfF4 at 100 °C, and 100% at 400 °C. The total lacks their reactions with each other, and the oligomers' own channels."]}}, "(CH3)3CNH2": {"fastest_at_400_°C": "(CH3)3CNH2 → CH3C(CH3)NH2 + CH3", "log10 of a ceiling on the calculated channels' forward rate per second at 200, 300 and 400 °C": {"ωB97M-V": [-17.9, -11.6, -7.0], "PBE0-D3(BJ)": [-16.1, -9.9, -5.6], "r²SCAN-D4": [-13.8, -7.9, -3.9], "ωB97M(2)": [-18.6, -12.3, -7.6], "CCSD(T)": [-18.3, -11.8, -7.1]}}}}, "simulated_growth": {"about": "Simulated every 25 °C. Growth is the metal's atoms a nm² in the last cycle, and counts from 0.15. It's unlimited, as in chemical vapour deposition, if it's over 30 or if a dose of the precursor by itself still deposits over a quarter as much after 200 to 1,900 s of it, on the shared steps, which lack any traps or routes that this cycle's add. That deposit may then still be changing, by tenfold or more. What one reactant deposits otherwise is named at about that share, and etching is a net loss of the metal. Such rates assume an endless supply of gas. Self-limited growth needn't be saturated, since the cycle may clear the residues that stop a reactant by itself. A window is where growth is self-limited, the metal's share of the deposit is within 9 at.% of the film's, the precursor doesn't go on depositing with its residues, and no foreign solid is named. One is named only if it's favoured at the end of every dose (in unlimited growth, of the precursor's), among the elements and the incomplete set of compounds, nearly all binary, that were calculated. The face also has to hold over one atom a nm² of each of its foreign elements, even if only in whole ligands, so a solid may be favoured within a window too. Of several, the one that gains most for each of its atoms is named, though another may be more stable. Here a deposit with over 7 N for 6 Hf is off the film's composition too, since Hf3N4 would otherwise count as HfN. All four functionals put every checked deposition from a halide, a carbonyl or RuO4 too far uphill, by about half of its enthalpy's mean size, so a lack of growth, or etching, may be false even where they agree.", "doubt": "On a nitride the model has only some of the states through which a real cycle may run, and the metal has to lose its halogens and organic ligands before it joins the film. That can decide the outcome, so a lack of growth may be false. In rev-vdW-DF2 HfF4's dose is over 10,000 times its vapour pressure at 50 to 225 °C, so it would probably just condense there. The model doesn't let it, so any growth there may be false.", "rev-vdW-DF2": {"outcomes": {"50 to 325 °C": "no growth of HfN", "350 to 650 °C": "no growth of HfN, with solid C favoured"}, "°C": [100, 150, 200, 250, 300, 350, 400], "Hf in a cycle": [0, 0, 0, 0, 0, 0, 0], "N in a cycle": [0, 0, 0, 0, 0, 0, 0], "Hf from the precursor alone": [0, 0, 0, 0, 0, 0, 0], "at_400_°C_where_the_cycles_give_no_growth": {"left_on_each_nm2": {"Hf(NH)F4*": 2.3, "CHCN*": 1.4, "F*": 0.12}, "most_limiting_step": "HfNF* → HfN* + F*, in the dose and purge of (CH3)3CNH2. Its barrier on the bare face is 1.11 eV. Made ten times faster both ways, it raises the growth a few cycles later from 2.5e-07 to 2.4e-06, the most of 62 tried that pile up no residue. Over the last 20 of 200 more cycles the mean growth is 2.9e-06 with that haste, and 3.2e-07 without."}}, "r²SCAN+rVV10": {"outcomes": {"50 to 425 °C": "no growth of HfN", "450 to 650 °C": "no growth of HfN, with solid C favoured"}, "°C": [100, 150, 200, 250, 300, 350, 400], "Hf in a cycle": [0, 0, 0, 0, 0, 0, 0], "N in a cycle": [0, 0, 0, 0, 0, 0, 0], "Hf from the precursor alone": [0, 0, 0, 0, 0, 0, 0], "at_400_°C_where_the_cycles_give_no_growth": {"left_on_each_nm2": {"HfF4*": 2.9, "Hf(NH)F4*": 0.56, "CHCCH*": 0.068}, "most_limiting_step": "HfNF* → HfN* + F*, in the dose and purge of (CH3)3CNH2. Its barrier on the bare face is 1.20 eV. Made ten times faster both ways, it raises the growth a few cycles later from 3.1e-06 to 2.1e-05, the most of 47 tried that pile up no residue. Over the last 20 of 200 more cycles the mean growth is 8.8e-06 with that haste, and 1.9e-06 without."}}, "optB88-vdW": {"outcomes": {"50 to 425 °C": "no growth of HfN", "450 to 650 °C": "no growth of HfN, with solid C favoured"}, "°C": [100, 150, 200, 250, 300, 350, 400], "Hf in a cycle": [0, 0, 0, 0, 0, 0, 0], "N in a cycle": [0, 0, 0, 0, 0, 0, 0], "Hf from the precursor alone": [0, 0, 0, 0, 0, 0, 0], "at_400_°C_where_the_cycles_give_no_growth": {"left_on_each_nm2": {"Hf(NH)F4*": 3.0, "CHCN*": 0.24, "F*": 0.092}, "most_limiting_step": "HfNF* → HfN* + F*, in the dose and purge of (CH3)3CNH2. Its barrier on the bare face is 1.10 eV. Made ten times faster both ways, it raises the growth a few cycles later from 5.1e-06 to 4.8e-05, the most of 45 tried that pile up no residue. Over the last 20 of 200 more cycles the mean growth is 1.9e-05 with that haste, and 2.8e-06 without."}}, "RPBE": {"outcomes": {"50 to 650 °C": "no growth of HfN"}, "°C": [100, 150, 200, 250, 300, 350, 400], "Hf in a cycle": [0, 0, 0, 0, 0, 0, 0], "N in a cycle": [0, 0, 0, 0, 0, 0, 0], "Hf from the precursor alone": [0, 0, 0, 0, 0, 0, 0], "at_400_°C_where_the_cycles_give_no_growth": {"left_on_each_nm2": {"F*": 5.3}}}, "rev-vdW-DF2, if every adsorbate crowds every other": {"50 to 425 °C": "no growth of HfN", "450 to 650 °C": "no growth of HfN, with solid C favoured"}, "rev-vdW-DF2, if a metal atom can join or leave the film with one halogen, as at a kink": {"50 to 325 °C": "no growth of HfN", "350 °C": "no growth of HfN, with solid HfC favoured", "375 to 650 °C": "no growth of HfN, with solid C favoured"}}, "one_simulated_cycle": {"about": "Cycle 100 of rev-vdW-DF2's simulation at 400 °C, on each nm². Only the largest amounts are given.", "doses": [{"dose": "HfF4", "gases_given_off_less_taken_up": {}, "left_after_its_purge": {"Hf(NH)F4*": 2.3, "CHCN*": 1.4, "F*": 0.12}, "change_in_solids": {}}, {"dose": "(CH3)3CNH2", "gases_given_off_less_taken_up": {"(CH3)3CNH2(g)": -0.0074, "CH3C(CH3)NH(g)": 0.0072, "H2(g)": 0.0063}, "left_after_its_purge": {"Hf(NH)F4*": 2.3, "CHCN*": 1.4, "F*": 0.12}, "change_in_solids": {}}]}, "simulated_window_up_to_400_°C": {"rev-vdW-DF2": "none", "r²SCAN+rVV10": "none", "optB88-vdW": "none", "RPBE": "none", "agreement": "No functional has one.", "rev-vdW-DF2, if every adsorbate crowds every other": "none", "rev-vdW-DF2, if a metal atom can join or leave the film with one halogen, as at a kink": "none"}}